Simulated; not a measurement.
{"formula": "BiFeO3", "space_group": "C2/c", "property": "magnetic ground state among collinear orders", "method": {"name": "r²SCAN+U (U = 2.5 eV on Fe)", "program": "dft", "known_error": "On oxides and halides with a U in our tests, it told rightly whether a magnet has a net moment or is an antiferromagnet in 158 of 184, missed measured ordered moments by 0.3 μB on average, and gave an order to 10 of 11 that really have none. Its competing phases and elements may have used any of our builds. Put on one zero, their energies agreed within 0.13 meV per atom in nine of ten, but about one magnetic run in fifty ended in another state."}, "notes": ["The moments are spins alone, and a site's is that within a sphere whose radius is about 0.4 of its atom's shortest bond.", "A label such as Fe1 counts that element's sites, in the structure's order.", "The values with spin–orbit coupling rest on a further run, with no atom moved and the spins started along c. All the others leave it out.", "In our tests on oxides, the gap in r²SCAN with a U missed measured ones by 0.5 eV on average, and was about as often too wide as too narrow.", "With spin–orbit coupling a gap in r²SCAN+U is usually too narrow, so it needn't be nearer the real one than the gap without."], "caution": "Some of these results are doubtful; see the notes after them.", "values": {"magnetic_order": "ferrimagnetic", "kind_of_order_is_decided_in_this_method": true, "net_moment_μB_per_formula_unit": 0.0, "site_moments_μB": {"Fe1": 3.93, "Fe2": -3.92, "O3": -0.03}, "with_spin_orbit": {"sizes_of_spin_moments_μB": {"Fe": 3.92}}, "without_it_on_the_same_k_points": {"sizes_of_spin_moments_μB": {"Fe": 3.92}}, "list_of_orders": [{"order": "the ground state's order (spins opposed in all of the Fe1–Fe2 pairs at 3.93 Å, all at 3.99 Å, all at 4.00 Å and none of the Fe1–Fe1 pairs at 5.57 Å)", "energy_meV_per_magnetic_atom": -203}, {"order": "spins opposed in none of the Fe1–Fe2 pairs at 3.93 Å, all at 3.99 Å, all at 4.00 Å and all of the Fe1–Fe1 pairs at 5.57 Å", "energy_meV_per_magnetic_atom": -147}, {"order": "spins opposed in half of the Fe1–Fe2 pairs at 3.93 Å, none at 3.99 Å, all at 4.00 Å and half of the Fe1–Fe1 pairs at 5.57 Å", "energy_meV_per_magnetic_atom": -119}, {"order": "parallel spins", "energy_meV_per_magnetic_atom": 0}]}, "measured": ["Measured on BiFeO3 (perovskite): saturation moment per atom 0.01 μB (in a saturating field, 5 K, weak ferromagnetism of canted antiferromagnet, epitaxial film, SQUID magnetometry)."], "structure": {"cell": {"a": 9.579, "b": 5.626, "c": 9.733, "beta": 108.57}, "sites": [["Bi", "8f", 0.1338, 0.1976, 0.6324], ["Fe", "4c", 0.25, 0.25, 0], ["Fe", "4e", 0, 0.2482, 0.25], ["O", "8f", 0.0857, 0.1904, 0.0866], ["O", "8f", 0.1457, 0.0303, 0.8408], ["O", "8f", 0.154, 0.4668, 0.3671]], "relaxed_in": "r²SCAN+U (U = 2.5 eV on Fe)", "starting_structure": "a calculated one from the Alexandria database"}, "ground_state": {"method": "r²SCAN+U", "program": "dft", "energy_above_hull_meV_per_atom": 14}, "notes_on_the_results": {"notes": ["By their coarse meshes of k-points, the list's energies can be several meV off.", "Another structure of this formula, a measured one (COD 2102909) in space group R3c, lies 11 meV per atom below the crystal.", "Its opposed Fe moments are equal, as in an antiferromagnet, and it counts as ferrimagnetic only because no symmetry relates their sites. Spins are opposed in all of the Fe1–Fe2 pairs at 3.92 Å and in all at 3.98 Å. The pairs that O bridges at over 140° are Fe–O–Fe at 3.92 Å (149°) and 3.98 Å (154 to 160°), all opposed.", "This is the lowest state found from 12 collinear starts. The list's distances and energies, per Fe, are from rougher runs with fewer k-points, on the structure relaxed from parallel spins. With the two compared states relaxed and with the full k-points, this state lies 209 meV per Fe below parallel spins. The list leaves out further states, from −112 up."]}}